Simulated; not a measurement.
{"formula": "C16H12Ca3N2O16", "space_group": "P-1", "property": "relaxed structure and formation energy", "method": {"name": "r²SCAN+rVV10", "program": "dft", "known_error": "On molecular and organic crystals with hydrogen in our tests, none with a Hubbard U, it put 14 formation energies 0.1 eV per atom below their measured enthalpies, and made volumes 5% too small, on average. Its competing phases and elements may have used one too. Put on one zero, their energies agreed within 0.13 meV per atom in nine of ten, but about one magnetic run in fifty ended in another state."}, "notes": ["The hull is built from a list of measured and predicted phases of these elements, in the same method. Most of those were relaxed by a learned potential and then loosely by DFT, which in a few left the potential's cell as it was.", "The formation energy leaves out zero-point energy, which matters with so much hydrogen.", "An organic compound can lie far above the hull and still keep, since its bonds change only over high barriers.", "The groups are judged by their atoms' distances, and leave out bonds to metals.", "A label such as Ca1 counts that element's sites, in the structure's order.", "The formation energy is relative to fcc Ca, graphite, O₂ molecules, N₂ molecules and H₂ molecules.", "Our list of phases has no other structure of this formula, so none was compared.", "The gap in r²SCAN+rVV10 is typically 20 to 30% too narrow, by our tests."], "values": {"formation_energy_eV_per_atom": -1.085, "energy_above_hull_meV_per_atom": 135, "cohesive_energy_eV_per_atom": 5.44, "band_gap_eV": 3.26, "gap_is_direct": true, "least_direct_gap_eV": 3.26, "density_g_per_cm3": 1.94, "volume_Å3_per_atom": 10.65, "magnetic_order": "none", "covalent_groups_of_non_metals_per_formula_unit": {"C8H2NO6": 2, "H2O": 4}, "dimensions_of_bonding": 3, "is_polar": false, "nearest_neighbours_Å": {"O–H": 0.98, "C–H": 1.08, "C–O": 1.25, "C–N": 1.33, "C–C": 1.39, "Ca–O": 2.27}, "neighbours": {"Ca1": "6 O (2 at 2.27, 2 at 2.33 and 2 at 2.36 Å) [CaO₆ octahedron, angles 85 to 95°]", "Ca2": "6 O at 2.31 to 2.53 Å and 1 N at 2.49 Å [distorted CaO₆N pentagonal bipyramid]", "C1, C7 and C8": "2 O at 1.25 to 1.26 Å (126° apart) and 1 C at 1.50 to 1.51 Å", "C2": "3 C (2 at 1.39 and 1 at 1.50 Å)", "C3 and C4": "1 H at 1.08 Å and 2 C at 1.39 Å (C–C–C 118°)", "C5 and C6": "1 N at 1.33 Å and 2 C at 1.39 to 1.51 Å", "O1 and O8": "2 H at 0.98 to 0.99 Å (104 to 105° apart) and 1 Ca at 2.33 to 2.38 Å", "O2, O3, O4, O5 and O6": "1 C at 1.25 to 1.26 Å and 1 Ca at 2.27 to 2.41 Å", "O7": "1 C at 1.26 Å and 2 Ca at 2.43 and 2.53 Å", "N": "2 C at 1.33 Å (119° apart) and 1 Ca at 2.49 Å", "H1, H3 and H5": "1 O at 0.98 Å, facing 1 O at 1.75 to 1.81 Å (O–H···O 162 to 176°)", "H2 and H4": "1 C at 1.08 Å", "H6": "1 O at 0.99 Å, facing 1 O at 1.70 Å (O–H···O 167°)"}, "shortest_distances_of_other_pairs_Å": {"Ca–Ca": 4.0}, "lowest_mixture_of_other_formulas": [{"formula": "NH4HCO3", "space_group": "Pccn", "share_of_atoms": 0.408, "formation_energy_eV_per_atom": -0.965, "structure_is_from": "the Materials Project"}, {"formula": "CaCO3", "space_group": "Pnma", "share_of_atoms": 0.289, "formation_energy_eV_per_atom": -2.484, "structure_is_from": "the Materials Project"}, {"formula": "C", "share_of_atoms": 0.225}, {"formula": "CaCO3·6H2O", "space_group": "C2/c", "share_of_atoms": 0.078, "formation_energy_eV_per_atom": -1.38, "structure_is_from": "the Materials Project"}], "energy_above_that_mixture_meV_per_atom": 135}, "structure": {"cell": {"a": 6.642, "b": 8.604, "c": 10.002, "alpha": 108.58, "beta": 99.48, "gamma": 98.48}, "sites": [["Ca", "1a", 0, 0, 0], ["Ca", "2i", 0.4442, 0.4418, 0.6706], ["C", "2i", 0.0754, 0.6053, 0.3471], ["C", "2i", 0.1562, 0.7916, 0.4182], ["C", "2i", 0.1711, 0.8707, 0.5655], ["C", "2i", 0.2168, 0.8868, 0.3365], ["C", "2i", 0.2556, 0.0418, 0.6266], ["C", "2i", 0.291, 0.0589, 0.4066], ["C", "2i", 0.2855, 0.139, 0.7856], ["C", "2i", 0.3501, 0.1754, 0.328], ["O", "2i", 0.0855, 0.7365, 0.9418], ["O", "2i", 0.0962, 0.4571, 0.6363], ["O", "2i", 0.1901, 0.5265, 0.2737], ["O", "2i", 0.2139, 0.0639, 0.8614], ["O", "2i", 0.2991, 0.1169, 0.192], ["O", "2i", 0.3819, 0.2905, 0.8301], ["O", "2i", 0.4464, 0.3234, 0.4046], ["O", "2i", 0.4666, 0.6621, 0.8919], ["N", "2i", 0.315, 0.133, 0.5487], ["H", "2i", 0.0198, 0.3563, 0.1326], ["H", "2i", 0.1228, 0.8003, 0.6317], ["H", "2i", 0.2196, 0.7135, 0.9212], ["H", "2i", 0.2057, 0.8284, 0.2214], ["H", "2i", 0.4459, 0.2418, 0.1185], ["H", "2i", 0.4724, 0.3369, 0.0106]], "relaxed_in": "r²SCAN+rVV10", "before_relaxation": {"source": "a measured one from the Crystallography Open Database", "space_group": "P-1", "cell": {"a": 6.714, "b": 8.773, "c": 10.07, "alpha": 108.98, "beta": 97.69, "gamma": 100.45}, "sites": [["Ca", "1a", 0, 0, 0], ["Ca", "2i", 0.4446, 0.4415, 0.6695], ["C", "2i", 0.0772, 0.6096, 0.3503], ["C", "2i", 0.1589, 0.7963, 0.4213], ["C", "2i", 0.1751, 0.8731, 0.5672], ["C", "2i", 0.2165, 0.8884, 0.3389], ["C", "2i", 0.2558, 0.0441, 0.6266], ["C", "2i", 0.2892, 0.0612, 0.4072], ["C", "2i", 0.2889, 0.1418, 0.7851], ["C", "2i", 0.3442, 0.1757, 0.327], ["O", "2i", 0.0775, 0.7394, 0.9346], ["O", "2i", 0.0995, 0.4533, 0.6388], ["O", "2i", 0.1955, 0.5314, 0.284], ["O", "2i", 0.2148, 0.0664, 0.8613], ["O", "2i", 0.2905, 0.118, 0.1941], ["O", "2i", 0.3848, 0.2911, 0.8288], ["O", "2i", 0.4415, 0.323, 0.4017], ["O", "2i", 0.4663, 0.6584, 0.8913], ["N", "2i", 0.3145, 0.134, 0.5481], ["H", "2i", 0.018, 0.335, 0.123], ["H", "2i", 0.134, 0.822, 0.631], ["H", "2i", 0.194, 0.726, 0.925], ["H", "2i", 0.214, 0.833, 0.231], ["H", "2i", 0.467, 0.254, 0.11], ["H", "2i", 0.496, 0.342, 0.027]]}}, "measured": ["Measured at 100 K: a = 6.714 Å, b = 8.773 Å, c = 10.070 Å, α = 108.98°, β = 97.69° and γ = 100.45° (Das et al., Dalton Transactions, 2009; COD 7000631). The relaxed volume is 3.3% smaller. In the measured cell, the relaxed fractional coordinates put every atom but H within 0.10 Å of its measured place, and every H within 0.23 Å. A measured place of H is often rough, above all where it was found with X-rays, which hardly see H and put it too near the atom that it is bonded to."], "notes_on_the_results": {"notes": ["DFT reaches this structure both by itself and after a learned potential has taken the relaxation's first steps. No distortion of lower symmetry was looked for, except any that an order of spins or orbitals brings, so the crystal may be unstable against one.", "No moments survive from a start with parallel spins.", "The band gap is direct, at Γ."]}, "run_times": {"relaxation_and_ground_state": ["The learned potential PET-MAD, first guess at the structure, which DFT may not use (49 atoms): 33 s on 4 vCPUs (AMD EPYC).", "r²SCAN+rVV10 single point, 3 runs (49 atoms): from 20 s (24 k-points, spin-polarised) to 25 s (96 k-points) on 16 vCPUs (AMD EPYC), summing to 65 s.", "r²SCAN+rVV10 relaxation, 2 runs (49 atoms): 18 s (12 k-points, 10 steps) and 28 s (24 k-points, 9 steps) on 16 vCPUs (AMD EPYC).", "r²SCAN+rVV10 single point with band energies, 2 runs (49 atoms, 24 k-points): 13 s (bands at 7 k-points) and 28 s (bands at 84 k-points) on 16 vCPUs (AMD EPYC).", "Together these used 43 vCPU-minutes."]}}